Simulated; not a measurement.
{"formula": "Zr5Sn2Ge2", "space_group": "Cmce", "property": "plasma frequency and Fermi velocity", "method": {"name": "r²SCAN", "program": "The DFT code and BoltzTraP2 26.3.1", "known_error": "In our tests on 28 metals, its plasma frequencies missed the measured ones by 13% in the median and were mostly too high, most of all in the magnets Fe and FeSn, at 1.7 and 2.6 times the measured."}, "notes": ["BoltzTraP2 interpolated the bands from 265 irreducible k-points. The sums over the Fermi surface are at 300 K, without spin–orbit coupling. The plasma frequency is Drude's, unscreened. All electrons are taken to have one mean free path λ, which isn't calculated. Correlations that make electrons heavier are left out."], "values": {"plasma_frequency_eV": 2.6, "rms_fermi_velocity_1e5_m_per_s": 3.04, "resistivity_times_mean_free_path_1e-16_ohm_m2": 23.3, "lowest_plasma_frequency_eV": 1.93, "highest_plasma_frequency_eV": 2.9, "resistivity_times_mean_free_path_along_best_axis_1e-16_ohm_m2": 19.4, "resistivity_times_mean_free_path_along_worst_axis_1e-16_ohm_m2": 39.3}, "structure": {"cell": {"a": 14.331, "b": 7.393, "c": 7.299}, "sites": [["Zr", "4a", 0, 0, 0], ["Zr", "16g", 0.1255, 0.1673, 0.3307], ["Sn", "8d", 0.2108, 0, 0], ["Ge", "8f", 0, 0.13, 0.6297]], "relaxed_in": "r²SCAN", "starting_structure": "a calculated one from the Alexandria database"}, "ground_state": {"method": "r²SCAN", "program": "dft", "energy_above_hull_meV_per_atom": 84, "magnetic_order": "none"}, "notes_on_the_results": {"notes": ["The plasma frequency is 2.90 eV along c, 2.86 along b and 1.93 along a, with a root mean square of 2.60. On their own k-mesh, these sums have 0.60 states per eV and atom at the Fermi level.", "The resistivity times λ is 19.4 × 10⁻¹⁶ Ω m² along c, 19.4 along b and 39.3 along a, with a harmonic mean of 23.3."]}, "run_times": {"this_property": ["r²SCAN single point with band energies, 5 runs (18 atoms, 128 k-points): from 25 s (bands at 42 k-points) to 1.7 min (bands at 320 k-points) on 16 vCPUs (Intel Xeon), summing to 4.6 min.", "BoltzTraP2, band interpolation and Boltzmann transport, 3 runs (18 atoms, 9 bands): from 2 s (42 irreducible k-points) to 2 s (265 irreducible k-points) on 4 vCPUs (AMD EPYC), summing to 6 s.", "Together these used 74 vCPU-minutes."]}}